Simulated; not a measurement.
{"material": "LaB₆ on Si(001)", "family": "metallic compounds on silicon and germanium", "design": {"semiconductor": "Si", "face": "(001)", "contact": "LaB6"}, "name": "LaB₆ on Si(001)", "semiconductor": "Si", "semiconductor_face": "(001)", "contact": "LaB6", "contact_structure": "relaxed from COD 2104747", "contact_space_group": "Pm-3m", "spin": "none, so any magnetic order is left out", "terminating_element": null, "segregated_element": null, "method": "Periodic cells of alternating semiconductor and contact, each with two interfaces and its own orientation of the contact, which takes the strain. The learned potential PET-MAD chose each cell's endings and arrangement. Our DFT code then relaxed all but the semiconductor's middle in r²SCAN (PAW, 480 eV). A barrier joins r²SCAN's Fermi level to the bulk's HSE06 band edges through the electrostatic potential in that middle, with spin–orbit coupling in the valence edge. It and the interface energy are means of the cell's two interfaces. The interface energy is against the bulk semiconductor and the strained contact, whose strain energy is the learned potential's, at the chemical potentials given, and against the pure element for any added atoms. A relaxation has settled once its forces are under 0.12 eV/Å and the next step promises under 0.03 eV, or once they are under 0.35 eV/Å and two steps have gained under 0.03 eV.", "check_against_measurements": {"summary": "This method failed its comparison with measurements on such contacts. Against published barriers of 12 compound contacts on Si and Ge, half of them sputtered nitrides and most with one reading, it was 0.30 eV off (root mean square). The difference between two contacts was 0.36 eV off, which is worse than the 0.26 eV of predicting none, and had the right sign in only 7 of 18 pairs that differ by 0.2 eV or more. Three of the nitrides, including the worst miss, had an amorphous layer at the interface, which the calculation lacks, but it fails without them too. SiGe and interface energies are unchecked. So these values are this method's, and aren't known to be a real contact's.", "properties": {}}, "notes": ["with one cell, the barrier is that of the arrangement found, and another search could give a different one", "every interface is clean and at 0 K; the search lets the outer 3 to 4 Å of each crystal mix, which for a reactive metal can take up most or all of the contact, as that may be only 11 Å thick", "the search is short and can miss the lowest arrangement, and the barriers have no image lowering or band bending", "the k-mesh is shifted to leave out the zone's centre, so states at a band's very edge aren't sampled; a negative barrier means that the Fermi level lies in the band, and its size is rough", "VASP supplied the band edges' small steps from the k-mesh to the true extrema, and the spin–orbit shift"], "electron_barrier_eV": 0.45, "hole_barrier_eV": 0.67, "hse06_band_gap_eV": 1.12, "interface_energy_J_per_m2": 1.55, "values_are": "means over the cells", "cells_without_a_result": 0, "barrier_standard_error_eV": 0.26, "barrier_standard_error_is": "from the difference between a cell's two interfaces", "chemical_potentials_against_the_elements_eV": {"Si": 0.0, "La": -2.2, "B": -0.37}, "cells": [{"contact_face": "(100)", "contact_strains_percent": [3.6, 3.6], "area_angstrom2": 74.0, "formula": "B71La16Si89", "electron_barrier_eV": 0.45, "hole_barrier_eV": 0.67, "interface_energy_J_per_m2": 1.55, "rough_electron_barriers_at_the_semiconductors_upper_and_lower_faces_from_the_field_in_its_middle_eV": [0.19, 0.71], "k_mesh": [4, 4, 1], "largest_force_eV_per_angstrom": 0.103, "relaxation_settled": true, "thickest_mixed_layer_angstrom": 0.3, "contact_atoms": 87, "contact_atoms_over_3.6_angstrom_from_the_semiconductors": 45, "structure_from_the_learned_potential": {"lattice_angstrom": [[3.846, 7.693, 0.0], [-7.693, 3.846, 0.0], [-4.031, -1.667, 37.726]], "species": ["B", "B", "B", "B", "B", "B", "B", "B", "B", "B", "B", "B", "B", "B", "B", "B", "B", "B", "B", "B", "B", "B", "B", "La", "Si", "La", "La", "La", "Si", "Si", "Si", "Si", "Si", "Si", "Si", "Si", "Si", "Si", "Si", "Si", "Si", "Si", "Si", "Si", "Si", "Si", "Si", "Si", "Si", "Si", "Si", "Si", "Si", "Si", "Si", "Si", "Si", "Si", "Si", "Si", "Si", "Si", "Si", "Si", "Si", "Si", "Si", "Si", "Si", "Si", "Si", "Si", "Si", "Si", "Si", "Si", "Si", "Si", "Si", "Si", "Si", "Si", "Si", "Si", "Si", "Si", "Si", "Si", "Si", "Si", "Si", "Si", "Si", "Si", "Si", "Si", "Si", "Si", "Si", "Si", "Si", "Si", "Si", "Si", "Si", "Si", "Si", "Si", "Si", "Si", "Si", "Si", "Si", "Si", "Si", "Si", "La", "La", "La", "La", "B", "B", "B", "B", "B", "B", "B", "B", "B", "B", "B", "B", "B", "B", "B", "B", "B", "B", "B", "B", "B", "B", "B", "B", "La", "La", "La", "La", "B", "B", "B", "B", "B", "B", "B", "B", "B", "B", "B", "B", "B", "B", "B", "B", "B", "B", "B", "B", "B", "B", "B", "B", "La", "La", "La", "La"], "cartesian_positions_angstrom": [[-0.787, 9.367, -16.154], [1.168, 3.563, -16.092], [3.101, 7.421, -16.082], [-2.745, 5.519, -16.08], [0.377, 8.786, -14.957], [-0.006, 4.145, -14.937], [-1.561, 4.924, -14.931], [-1.351, 8.226, -14.941], [-4.055, 2.805, -14.928], [-2.14, 6.664, -14.896], [-1.909, 9.922, -14.889], [-3.282, 4.355, -14.869], [1.957, 7.999, -14.88], [1.716, 4.716, -14.857], [-0.192, 0.873, -14.848], [-3.465, 10.701, -14.843], [2.525, 6.289, -14.845], [0.572, 2.443, -14.843], [-5.427, 6.864, -14.809], [-3.867, 6.084, -14.805], [-0.731, 9.352, -13.699], [1.059, 3.63, -13.59], [3.115, 7.441, -13.576], [0.166, 6.47, -13.196], [-2.654, 5.486, -13.146], [-1.755, 2.57, -13.027], [-3.693, 8.403, -12.962], [-5.556, 4.542, -12.948], [-0.852, 9.086, -11.741], [0.879, 3.78, -11.565], [3.093, 7.548, -11.503], [0.844, 7.869, -10.638], [0.072, 1.904, -10.337], [-3.951, 5.305, -10.307], [-3.868, 9.532, -10.186], [0.155, 5.648, -10.194], [-3.945, 2.889, -10.095], [-1.957, 1.945, -9.009], [-1.943, 5.702, -9.018], [-5.764, 5.684, -8.834], [-1.958, 9.783, -8.809], [1.985, 5.714, -8.732], [-1.904, 7.692, -7.629], [-1.894, 3.855, -7.518], [1.919, 7.734, -7.502], [-5.746, 7.621, -7.457], [-5.825, 3.88, -7.351], [-0.023, 7.699, -6.166], [-3.823, 3.85, -6.12], [-3.797, 7.677, -6.153], [-7.751, 3.862, -6.07], [0.01, 3.834, -6.122], [0.0, 9.616, -4.76], [-3.846, 5.77, -4.76], [-3.846, 9.616, -4.76], [0.0, 1.923, -4.76], [0.0, 5.77, -4.76], [1.923, 5.77, -3.4], [-1.923, 1.923, -3.4], [-1.923, 5.77, -3.4], [-1.923, 9.616, -3.4], [-5.77, 5.77, -3.4], [1.923, 7.693, -2.04], [-1.923, 3.846, -2.04], [-1.923, 7.693, -2.04], [-5.77, 3.846, -2.04], [-5.77, 7.693, -2.04], [-3.846, 7.693, -0.68], [-7.693, 3.846, -0.68], [0.0, 3.846, -0.68], [0.0, 7.693, -0.68], [-3.846, 3.846, -0.68], [-3.846, 9.616, 0.68], [0.0, 1.923, 0.68], [0.0, 5.77, 0.68], [0.0, 9.616, 0.68], [-3.846, 5.77, 0.68], [-1.923, 5.77, 2.04], [-1.923, 9.616, 2.04], [-5.77, 5.77, 2.04], [1.923, 5.77, 2.04], [-1.923, 1.923, 2.04], [-1.923, 7.693, 3.4], [-5.77, 3.846, 3.4], [-5.77, 7.693, 3.4], [1.923, 7.693, 3.4], [-1.923, 3.846, 3.4], [0.0, 3.846, 4.76], [0.0, 7.693, 4.76], [-3.846, 3.846, 4.76], [-3.846, 7.693, 4.76], [-3.846, 11.539, 4.76], [0.134, 5.77, 6.095], [-0.136, 9.614, 6.094], [-3.902, 5.78, 6.142], [-3.849, 9.616, 6.154], [0.052, 1.912, 6.142], [-2.001, 1.876, 7.26], [-1.848, 5.81, 7.259], [2.004, 5.746, 7.612], [-2.008, 9.636, 7.609], [-5.772, 5.764, 7.696], [-1.927, 3.844, 8.44], [-1.878, 7.577, 8.766], [1.867, 7.802, 8.772], [-5.757, 3.804, 9.123], [1.904, 3.879, 9.122], [-3.617, 3.96, 9.973], [-0.237, 3.726, 9.974], [-0.009, 7.689, 10.172], [-0.828, 1.352, 10.385], [-3.021, 6.331, 10.384], [-4.587, 7.797, 11.255], [-6.957, 3.742, 11.264], [-2.987, 1.987, 11.296], [-0.87, 5.698, 11.298], [1.953, 6.711, 12.68], [-1.974, 8.672, 12.684], [-3.886, 4.809, 12.858], [0.023, 2.876, 12.86], [-6.663, 3.862, 13.292], [-4.883, 7.67, 13.282], [-2.948, 1.952, 13.319], [-0.906, 5.73, 13.32], [-0.182, 0.551, 14.541], [-2.092, 6.342, 14.541], [-3.672, 7.135, 14.532], [-4.245, 8.829, 14.532], [-3.457, 10.396, 14.54], [-1.764, 1.343, 14.548], [-0.394, 6.907, 14.562], [0.383, 8.47, 14.563], [1.746, 4.425, 14.577], [-2.326, 3.053, 14.59], [-5.6, 3.26, 14.588], [-1.532, 4.632, 14.592], [-4.04, 2.48, 14.607], [0.184, 5.206, 14.611], [-6.166, 4.979, 14.609], [-5.382, 6.553, 14.602], [-4.788, 7.702, 15.783], [-6.754, 3.826, 15.798], [-0.976, 5.784, 15.807], [-2.888, 1.902, 15.806], [-0.003, 2.867, 16.737], [-3.844, 4.797, 16.743], [1.923, 6.721, 16.7], [-1.922, 8.636, 16.704], [-0.977, 5.776, 17.484], [-4.795, 7.695, 17.455], [-2.886, 1.906, 17.482], [-6.747, 3.828, 17.478], [-2.103, 6.334, 18.729], [1.74, 4.412, 18.681], [-4.024, 2.479, 18.724], [-0.188, 0.561, 18.707], [-0.396, 6.9, 18.724], [-4.246, 8.828, 18.696], [-2.318, 3.05, 18.719], [-6.173, 4.976, 18.708], [-1.532, 4.626, 18.722], [-5.383, 6.552, 18.69], [0.391, 8.467, 18.722], [-3.464, 10.393, 18.717], [0.172, 5.197, 18.706], [-3.675, 7.121, 18.707], [-1.749, 1.342, 18.713], [-5.605, 3.27, 18.728], [-0.95, 5.756, 19.963], [-4.827, 7.698, 19.915], [-2.866, 1.9, 19.957], [-6.768, 3.848, 19.959], [0.009, 2.86, 20.734], [-3.863, 4.789, 20.711], [1.934, 6.716, 20.758], [-1.928, 8.653, 20.727]]}, "structure_relaxed_in_r2scan": {"lattice_angstrom": [[3.846, 7.693, 0.0], [-7.693, 3.846, 0.0], [-4.019, -1.593, 37.737]], "species": ["B", "B", "B", "B", "B", "B", "B", "B", "B", "B", "B", "B", "B", "B", "B", "B", "B", "B", "B", "B", "B", "B", "B", "La", "Si", "La", "La", "La", "Si", "Si", "Si", "Si", "Si", "Si", "Si", "Si", "Si", "Si", "Si", "Si", "Si", "Si", "Si", "Si", "Si", "Si", "Si", "Si", "Si", "Si", "Si", "Si", "Si", "Si", "Si", "Si", "Si", "Si", "Si", "Si", "Si", "Si", "Si", "Si", "Si", "Si", "Si", "Si", "Si", "Si", "Si", "Si", "Si", "Si", "Si", "Si", "Si", "Si", "Si", "Si", "Si", "Si", "Si", "Si", "Si", "Si", "Si", "Si", "Si", "Si", "Si", "Si", "Si", "Si", "Si", "Si", "Si", "Si", "Si", "Si", "Si", "Si", "Si", "Si", "Si", "Si", "Si", "Si", "Si", "Si", "Si", "Si", "Si", "Si", "Si", "Si", "La", "La", "La", "La", "B", "B", "B", "B", "B", "B", "B", "B", "B", "B", "B", "B", "B", "B", "B", "B", "B", "B", "B", "B", "B", "B", "B", "B", "La", "La", "La", "La", "B", "B", "B", "B", "B", "B", "B", "B", "B", "B", "B", "B", "B", "B", "B", "B", "B", "B", "B", "B", "B", "B", "B", "B", "La", "La", "La", "La"], "cartesian_positions_angstrom": [[-0.793, 9.305, -16.163], [1.14, 3.506, -16.117], [3.087, 7.352, -16.108], [-2.743, 5.459, -16.12], [0.379, 8.724, -14.958], [-0.038, 4.088, -14.947], [-1.564, 4.865, -14.947], [-1.356, 8.153, -14.929], [-4.047, 2.744, -14.937], [-2.127, 6.607, -14.916], [-1.92, 9.856, -14.885], [-3.3, 4.285, -14.895], [1.933, 7.937, -14.896], [1.699, 4.66, -14.867], [-0.202, 0.814, -14.872], [-3.464, 10.635, -14.853], [2.501, 6.214, -14.859], [0.542, 2.374, -14.864], [-5.433, 6.797, -14.846], [-3.896, 6.016, -14.858], [-0.717, 9.294, -13.69], [1.028, 3.559, -13.596], [3.087, 7.372, -13.585], [0.176, 6.392, -13.176], [-2.666, 5.413, -13.172], [-1.778, 2.52, -13.009], [-3.73, 8.317, -12.883], [-5.584, 4.518, -12.944], [-0.885, 9.068, -11.727], [0.994, 3.698, -11.561], [3.032, 7.502, -11.504], [0.798, 7.816, -10.585], [0.054, 1.877, -10.312], [-3.968, 5.36, -10.301], [-3.869, 9.51, -10.155], [0.147, 5.582, -10.18], [-3.948, 2.914, -10.111], [-1.982, 1.956, -8.992], [-1.955, 5.72, -9.005], [-5.776, 5.69, -8.81], [-1.954, 9.803, -8.798], [1.976, 5.735, -8.716], [-1.896, 7.706, -7.631], [-1.899, 3.869, -7.523], [1.924, 7.746, -7.487], [-5.758, 7.636, -7.444], [-5.82, 3.89, -7.329], [-0.02, 7.7, -6.158], [-3.816, 3.853, -6.116], [-3.792, 7.679, -6.156], [-7.751, 3.86, -6.06], [-0.003, 3.842, -6.118], [0.0, 9.616, -4.76], [-3.846, 5.77, -4.76], [-3.846, 9.616, -4.76], [0.0, 1.923, -4.76], [0.0, 5.77, -4.76], [1.923, 5.77, -3.4], [-1.923, 1.923, -3.4], [-1.923, 5.77, -3.4], [-1.923, 9.616, -3.4], [-5.77, 5.77, -3.4], [1.923, 7.693, -2.04], [-1.923, 3.846, -2.04], [-1.923, 7.693, -2.04], [-5.77, 3.846, -2.04], [-5.77, 7.693, -2.04], [-3.846, 7.693, -0.68], [-7.693, 3.846, -0.68], [0.0, 3.846, -0.68], [0.0, 7.693, -0.68], [-3.846, 3.846, -0.68], [-3.846, 9.616, 0.68], [0.0, 1.923, 0.68], [0.0, 5.77, 0.68], [0.0, 9.616, 0.68], [-3.846, 5.77, 0.68], [-1.923, 5.77, 2.04], [-1.923, 9.616, 2.04], [-5.77, 5.77, 2.04], [1.923, 5.77, 2.04], [-1.923, 1.923, 2.04], [-1.923, 7.693, 3.4], [-5.77, 3.846, 3.4], [-5.77, 7.693, 3.4], [1.923, 7.693, 3.4], [-1.923, 3.846, 3.4], [0.0, 3.846, 4.76], [0.0, 7.693, 4.76], [-3.846, 3.846, 4.76], [-3.846, 7.693, 4.76], [-3.846, 11.539, 4.76], [0.127, 5.764, 6.087], [-0.129, 9.622, 6.086], [-3.904, 5.778, 6.144], [-3.846, 9.616, 6.148], [0.056, 1.914, 6.145], [-2.004, 1.852, 7.264], [-1.846, 5.839, 7.262], [1.999, 5.721, 7.594], [-1.999, 9.664, 7.594], [-5.77, 5.768, 7.704], [-1.926, 3.847, 8.41], [-1.87, 7.631, 8.757], [1.866, 7.752, 8.759], [-5.742, 3.82, 9.128], [1.892, 3.87, 9.125], [-3.592, 3.998, 9.961], [-0.258, 3.696, 9.959], [-0.003, 7.69, 10.168], [-0.835, 1.351, 10.33], [-3.014, 6.338, 10.33], [-4.597, 7.791, 11.239], [-6.952, 3.742, 11.241], [-2.973, 2.001, 11.279], [-0.885, 5.678, 11.277], [1.933, 6.732, 12.672], [-1.946, 8.638, 12.673], [-3.888, 4.777, 12.837], [0.029, 2.89, 12.835], [-6.683, 3.86, 13.272], [-4.871, 7.669, 13.267], [-2.934, 1.956, 13.303], [-0.924, 5.725, 13.303], [-0.194, 0.558, 14.545], [-2.109, 6.344, 14.55], [-3.664, 7.12, 14.542], [-4.238, 8.836, 14.533], [-3.464, 10.381, 14.54], [-1.748, 1.333, 14.554], [-0.393, 6.912, 14.551], [0.385, 8.459, 14.554], [1.739, 4.424, 14.554], [-2.325, 3.066, 14.59], [-5.596, 3.254, 14.557], [-1.531, 4.613, 14.59], [-4.047, 2.489, 14.581], [0.188, 5.189, 14.586], [-6.163, 4.99, 14.606], [-5.39, 6.536, 14.602], [-4.8, 7.702, 15.79], [-6.746, 3.82, 15.797], [-0.966, 5.775, 15.813], [-2.893, 1.904, 15.811], [-0.016, 2.887, 16.615], [-3.84, 4.788, 16.618], [1.92, 6.733, 16.563], [-1.931, 8.644, 16.569], [-0.972, 5.776, 17.475], [-4.807, 7.702, 17.452], [-2.891, 1.914, 17.472], [-6.742, 3.832, 17.461], [-2.113, 6.338, 18.718], [1.732, 4.419, 18.684], [-4.034, 2.488, 18.712], [-0.19, 0.57, 18.695], [-0.394, 6.911, 18.722], [-4.241, 8.838, 18.698], [-2.315, 3.063, 18.712], [-6.167, 4.989, 18.695], [-1.537, 4.62, 18.719], [-5.389, 6.547, 18.692], [0.386, 8.464, 18.719], [-3.466, 10.391, 18.708], [0.178, 5.195, 18.705], [-3.67, 7.118, 18.7], [-1.742, 1.344, 18.706], [-5.594, 3.269, 18.71], [-0.956, 5.758, 19.962], [-4.825, 7.696, 19.921], [-2.873, 1.91, 19.953], [-6.754, 3.851, 19.949], [-0.004, 2.838, 20.854], [-3.871, 4.78, 20.786], [1.951, 6.752, 20.87], [-1.926, 8.692, 20.807]]}}], "notes_on_the_results": {"notes": ["the chemical potentials given are in the middle of the range that the two crystals allow; the search could add or remove atoms at those, as if from a reservoir, and the interface energy includes what that gained; had the two crystals been their only source, with pure elements left over, the same cells would give about 2.6 J/m², or less if those elements reacted in turn"]}, "run_times": ["structure search with the learned potential PET-MAD (176 atoms): 760 s on 16 vCPUs (AMD EPYC).", "r²SCAN relaxation in our DFT code (176 atoms): 198 s on 16 vCPUs (Intel Xeon).", "r²SCAN single point in our DFT code (176 atoms): 492 s on 16 vCPUs (Intel Xeon)."]}